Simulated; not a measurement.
{"formula": "Na2Cu2F7", "space_group": "Imma", "property": "band gap", "method": {"name": "HSE06, without phonons or spin–orbit coupling", "program": "dft", "known_error": "In our tests on 44 magnetic insulators of 3d metals, HSE06 missed the measured gap, mostly an edge of absorption, by 0.7 eV on average, and was usually too wide."}, "notes": ["HSE06 can hold up moments and open a false gap in a compound of more than divalent copper that is really a metal.", "Coordinates of k are in the reciprocal axes of the conventional cell.", "The remaining notes are on the crystal's structure and ground state.", "Without a U, r²SCAN can turn an insulating oxide or halide with moments into a metal.", "r²SCAN can give a metal moments that are too large, or that the real one lacks, and can choose the wrong order."], "caution": "The crystal's structure or ground state is in some doubt; see the notes after the results.", "values": {"band_gap_eV": 0.87, "gap_type": "direct", "valence_top_at": "zone-boundary point k = (0.5, 0, 0.5)", "conduction_bottom_at": "zone-boundary point k = (0.5, 0, 0.5)", "least_direct_gap_eV": 0.87}, "structure": {"cell": {"a": 7.199, "b": 10.13, "c": 7.277}, "sites": [["Na", "4a", 0, 0, 0], ["Na", "4c", 0.25, 0.25, 0.25], ["Cu", "4b", 0, 0, 0.5], ["Cu", "4d", 0.25, 0.25, 0.75], ["F", "4e", 0, 0.25, 0.8358], ["F", "8h", 0, 0.0925, 0.2734], ["F", "16j", 0.2078, 0.1187, 0.5667]], "relaxed_in": "r²SCAN", "starting_structure": "a calculated one from the Alexandria database"}, "ground_state": {"method": "r²SCAN", "program": "dft", "energy_above_hull_meV_per_atom": 0, "band_gap_eV": 0.0, "magnetic_order": "antiferromagnetic"}, "notes_on_the_results": {"notes": ["The conduction bands are as low at a point near k = (0.38, 0.17, 0.54), to within 0.01 eV.", "The structure was relaxed as a metal's, since r²SCAN leaves it no gap.", "The remaining notes are on the crystal's structure and ground state.", "In its magnetic order, a distortion strains the crystal by up to 1.0% and shifts atoms by up to 0.03 Å, which is averaged out in the structure that is given."]}, "run_times": {"this_property": ["HSE06 single point with band energies, 3 runs (22 atoms, 60 k-points, spin-polarised): from 2.3 min (bands at 8 k-points) to 3.5 min (bands at 7 k-points) on 16 vCPUs, summing to 9.2 min.", "PBEsol+U single point, 2 runs (22 atoms, 2×2×2 k-mesh, spin-polarised): 15 to 17 s each on 4 vCPUs (Intel Xeon).", "PBEsol+U search for the lowest filling of the orbitals (22 atoms, 2×2×2 k-mesh, spin-polarised, light settings): 2.2 min on 4 vCPUs (Intel Xeon).", "Together these used 2.6 vCPU-hours."]}}